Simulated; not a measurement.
{"formula": "Sr3PdIn3Ge2", "space_group": "P-62m", "property": "orbital make-up of the electronic states", "method": {"name": "r²SCAN, with Löwdin's projections of the states", "program": "our DFT code", "known_error": "In our tests on 61 crystals, our DFT code and VASP agreed within 0.05 eV on a centre and 1 point on a share nine times in ten, but another choice of orbitals often changes a share by 10 to 60% of itself, and typically moves a centre by 0.1 eV, or by 0.3 for an early metal's d and 0.7 for a metal's p."}, "notes": ["Our DFT code projects the states on free atoms' orbitals, made orthogonal by Löwdin's method, and our own script averages over energy, so counts and shares are approximate.", "A shell's centre is the mean energy of the middle 80% of its filled states, over all its element's atoms, and its marks are the means around their 10% and 90% points. Its count includes its share of the bonds, so a formally empty shell has one too.", "Energies are from the Fermi level, and states are counted down to −12 eV, or −17 for In 5s, In 5p, Ge 4s and Ge 4p. A shell may have gaps between its marks, so its centre is a mean and needn't be a level. Weight in a distant band can pull a mark far out, and the centre too.", "Densities of states are of both spins, and are converged to about 5%, except beside narrow peaks and in dips. Those at the Fermi level are averaged over about 0.1 eV, so beside a steep edge they take in its tail.", "The rest of the states lies in shells that aren't named, such as most elements' outer s, or in no orbital, as between the atoms. Most metals' empty p shells aren't projected on, so their neighbours' counts and shares take in part of that weight.", "The empty d shell of Sr is projected on for the shares, and not for the counts.", "The d shell of Sr is wide enough to take in part of the neighbours' states, so its weight at the Fermi level can be too high.", "These states are calculated without spin–orbit coupling, which would split In 5p."], "values": {"filled_shells": {"Pd 4d": {"electrons_per_atom": 9.4, "centre_eV": -2.78, "lower_mark_eV": -3.6, "upper_mark_eV": -2.1}, "In 5s": {"electrons_per_atom": 1.3, "centre_eV": -5.41, "lower_mark_eV": -8.2, "upper_mark_eV": -1.7}, "In 5p": {"electrons_per_atom": 2.3, "centre_eV": -2.47, "lower_mark_eV": -7.1, "upper_mark_eV": -0.3}, "Ge 4s": {"electrons_per_atom": 1.5, "centre_eV": -7.96, "lower_mark_eV": -9.0, "upper_mark_eV": -4.1}, "Ge 4p": {"electrons_per_atom": 3.5, "centre_eV": -1.7, "lower_mark_eV": -4.5, "upper_mark_eV": -0.5}}, "states_at_the_fermi_level_per_eV_per_atom": 0.39, "mean_states_per_eV_per_atom_in_ranges_from_the_fermi_level": {"−1.5 to 0 eV": 0.57, "−0.3 to 0 eV": 0.59, "0 to 0.3 eV": 0.3, "0 to 1.5 eV": 0.32}, "shares_at_the_fermi_level_percent": {"In 5p": 33, "Sr 4d": 26, "Ge 4p": 23, "In 5s": 7, "Pd 4d": 4, "Ge 4s": 1, "the rest": 5}, "states_at_the_fermi_level_per_eV_per_atom_of_its_element": {"Sr 4d": 0.3, "Pd 4d": 0.15, "In 5s": 0.086, "In 5p": 0.39, "Ge 4s": 0.018, "Ge 4p": 0.39}}, "structure": {"cell": {"a": 7.551, "c": 4.66}, "sites": [["Sr", "3f", 0.4171, 0, 0], ["Pd", "1a", 0, 0, 0], ["In", "3g", 0.7619, 0, 0.5], ["Ge", "2d", "1/3", "2/3", 0.5]], "relaxed_in": "r²SCAN", "starting_structure": "a calculated one from the Alexandria database"}, "ground_state": {"method": "r²SCAN", "program": "our DFT code", "energy_above_hull_meV_per_atom": 33, "magnetic_order": "none"}, "notes_on_the_results": {"notes": ["Within 1.5 eV of the Fermi level the density of states, per eV and atom and averaged over about 0.1 eV, is highest (0.72) at −0.95 eV. Within 1.5 eV of the Fermi level it is lowest (0.16) at +0.60 eV."]}, "run_times": {"this_property": ["Our DFT code, r²SCAN single point with density of states, 2 runs (9 atoms, 288 k-points, 1,400-point k-mesh for the density of states): 24 to 26 s each on 16 vCPUs (AMD EPYC).", "Of these, the runs added for the analysis of the shells (methods run: r²SCAN) used 6.4 vCPU-minutes.", "Of these, the runs added for the analysis of the Fermi level (methods run: r²SCAN) used 6.9 vCPU-minutes.", "A calculation may also rest on runs that weren't added for it."]}}